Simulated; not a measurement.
{"formula": "In6Bi", "space_group": "R-3", "property": "surface energy and work function", "of": {"face": "(1 1 -2 0)", "termination": "half a plane of Bi, with In at 0.99 Å beneath it as cut"}, "method": {"name": "r²SCAN on a slab", "program": "dft", "known_error": "In our r²SCAN tests, work functions were 0.2 eV too low on average and up to 0.7 (37 faces of 16 crystals), and five elements' mean surface energies within 21% of measurement; compounds' are untested."}, "notes": ["The surface stress is rough: in our test on one face of a metal, it went from 0.8 to 1.9 N/m with the mesh and the thickness.", "The cut leaves half of one plane on each side, and a face that ends in a whole plane can have very different values.", "The cut breaks 15.0 In–In (3.20 to 3.45 Å) and 11.2 In–Bi (3.30 Å) bonds per nm², for the two new faces together.", "The slab is bare and stoichiometric. A learned potential (PET-OMat) chose its cut and starting positions, from which r²SCAN relaxed it, with its middle held. A reconstruction may have been missed, and no other thickness was tried.", "The values leave out spin–orbit coupling."], "caution": "Some of these results are doubtful; see the notes after them.", "values": {"surface_energy_J_per_m2": 0.31, "work_function_eV": 3.98, "tensile_surface_stress_averaged_over_directions_N_per_m": -0.1, "outer_atoms_move_out_from_slab_middle_A": {"Bi": -0.52}}, "structure": {"cell": {"a": 14.603, "c": 3.164}, "sites": [["In", "18f", 0.0564, 0.2489, 1.0423], ["Bi", "3a", 0, 0, 0]], "relaxed_in": "r²SCAN", "starting_structure": "a calculated one from the Alexandria database", "slab": {"atoms": 28, "thickness_A": 14.6, "surface_cell": {"a": 3.16, "b": 16.89, "gamma": 93.6}}}, "ground_state": {"method": "r²SCAN", "program": "dft", "energy_above_hull_meV_per_atom": 52, "magnetic_order": "none"}, "notes_on_the_results": {"notes": ["The atoms of so soft a crystal can stay where the learned potential left them, with forces under the limit, so the outer atoms' moves are unsure.", "The final run, on a finer mesh than the relaxation's, leaves forces of up to 0.09 eV/Å, so the moves are rough.", "Another cut of this face gives 0.36 J/m².", "The remaining notes are on the crystal's structure and ground state.", "The crystal's relaxation moved far from the starting structure."]}, "run_times": {"this_property": ["The learned potential PET-OMat, first guess at the structure, which DFT may not use (7 atoms): 12 s on 4 vCPUs (AMD EPYC).", "The learned potential PET-OMat, screening and relaxations of candidate slabs, 3 runs (at most 112 atoms): from 52 s (1 face) to 4.3 min (14 faces) on 16 vCPUs, summing to 6.5 min.", "r²SCAN relaxation in a fixed cell, 6 runs (cell with vacuum): from 41 s (28 atoms, 25 k-points, 8 steps) to 4.1 min (28 atoms, 36 k-points, 10 steps) on 16 vCPUs, summing to 12 min.", "r²SCAN single point, 10 runs: from 23 s (7 atoms, 1,078 k-points) to 2.3 min (28 atoms, 72 k-points, cell with vacuum) on 16 vCPUs, summing to 10 min.", "Together these used 7.7 vCPU-hours.", "These runs were for 6 cuts of its faces together."]}}